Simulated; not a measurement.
{"formula": "Rb3Ce3ZrSe8", "space_group": "R-3m", "property": "orbital make-up of the electronic states", "method": {"name": "r²SCAN+rVV10, with Löwdin's projections of the states", "program": "our DFT code", "known_error": "In our tests on 61 crystals, our DFT code and VASP agreed within 0.05 eV on a centre and 1 point on a share nine times in ten, but another choice of orbitals often changes a share by 10 to 60% of itself, and typically moves a centre by 0.1 eV, or by 0.3 for an early metal's d and 0.7 for a metal's p."}, "notes": ["Our DFT code projects the states on free atoms' orbitals, made orthogonal by Löwdin's method, and our own script averages over energy, so counts and shares are approximate.", "A shell's centre is the mean energy of the middle 80% of its filled states, over all its element's atoms, and its marks are the means around their 10% and 90% points. Its count includes its share of the bonds, so a formally empty shell has one too.", "Energies are from the valence-band top, and states are counted down to −12 eV, or −17 for Rb 4p, Ce 5d, Zr 4d and Se 4p. A shell may have gaps between its marks, so its centre is a mean and needn't be a level. Weight in a distant band can pull a mark far out, and the centre too.", "The shares of the highest filled and the lowest empty state are means over any states that are degenerate with them. Those within 0.3 eV can differ, since a flatter band nearby can outweigh that state.", "The rest of the states lies in shells that aren't named, such as most elements' outer s, or in no orbital, as between the atoms. Most metals' empty p shells aren't projected on, so their neighbours' counts and shares take in part of that weight.", "The d shell of Ce is wide enough to take in part of the neighbours' states, so its weight in the filled states can be too high.", "These states are calculated without spin–orbit coupling, which would split Ce 4f, Rb 4p and Se 4p.", "The remaining notes are on the crystal's structure and ground state.", "r²SCAN leaves the 4f electron of trivalent Ce at the Fermi level, which can make an insulator a metal. A partly filled 4f shell has several states in r²SCAN, and a calculation can end in one that is up to 0.1 eV per atom above the lowest.", "Beside the open 4f shell of trivalent Ce, Eu or Yb, the gap in r²SCAN+rVV10 usually opens at the 4f levels, and was 4 to 8 times too narrow in our tests on five oxides.", "r²SCAN+rVV10 can choose the wrong magnetic order, or give one to a crystal that really has none."], "caution": "The crystal's structure or ground state is in some doubt; see the notes after the results.", "structure": {"cell": {"a": 8.526, "c": 24.064}, "sites": [["Rb", "9d", 0.5, 0, 0.5], ["Ce", "9e", 0.5, 0, 0], ["Zr", "3a", 0, 0, 0], ["Se", "6c", 0, 0, 0.2652], ["Se", "18h", 0.1538, 0.8462, 0.0636]], "relaxed_in": "r²SCAN+rVV10", "starting_structure": "a calculated one from the Alexandria database"}, "values": {"filled_shells": {"Rb 4p": {"electrons_per_atom": 6.0, "centre_eV": -11.69, "lower_mark_eV": -12.1, "upper_mark_eV": -11.5}, "Ce 5d": {"electrons_per_atom": 1.7, "centre_eV": null, "lower_mark_eV": null, "upper_mark_eV": -2.3}, "Ce 4f": {"electrons_per_atom": 1.2, "centre_eV": -0.26, "lower_mark_eV": -2.1, "upper_mark_eV": 0.0}, "Zr 4d": {"electrons_per_atom": 2.5, "centre_eV": null, "lower_mark_eV": null, "upper_mark_eV": -2.8}, "Se 4p": {"electrons_per_atom": 4.8, "centre_eV": -2.79, "lower_mark_eV": -3.8, "upper_mark_eV": -1.8}}, "shares_within_0.3_eV_of_the_valence_band_top_percent": {"Ce 4f": 99}, "shares_within_0.3_eV_of_the_conduction_band_bottom_percent": {"Zr 4d": 41, "Ce 5d": 23, "Ce 4f": 21, "Se 4p": 9, "the rest": 6}, "shares_of_the_highest_filled_state_percent": {"Ce 4f": 100}, "shares_of_the_lowest_empty_state_percent": {"Zr 4d": 41, "Ce 5d": 40, "Se 4p": 10, "the rest": 9}, "other_spins_edge_below_the_valence_band_top_eV": 1.46, "other_spins_edge_above_the_conduction_band_bottom_eV": 0.08, "top_and_bottom_have_opposite_spins": false}, "ground_state": {"method": "r²SCAN+rVV10", "program": "our DFT code", "energy_above_hull_meV_per_atom": 19, "magnetic_order": "ferromagnetic", "kind_of_order_is_decided_in_this_method": false}, "notes_on_the_results": {"notes": ["Part of Ce 5d lies far down, among the s bands, which pull its lower mark down to −11.9 eV, and can pull its centre too, which comes out at −3.89 eV, so neither is given as a value.", "Part of Zr 4d lies far down, among the s bands, which pull its lower mark down to −8.8 eV, and can pull its centre too, which comes out at −3.55 eV, so neither is given as a value.", "The highest energy at which Rb 4p holds most of the states is −11.34 eV, and the next band begins 6.80 eV above that.", "The remaining notes are on the crystal's structure and ground state.", "The magnetic order is undecided, since the states that were compared may fill their orbitals differently."]}, "run_times": {"this_property": ["Our DFT code, r²SCAN+rVV10 single point with density of states (15 atoms, 4×4×4 k-mesh, 8×8×8 k-mesh for the density of states, spin-polarised): 6.9 min on 16 vCPUs (Intel Xeon)."]}}